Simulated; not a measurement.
{"formula": "VO2", "space_group": "I4/m", "property": "surface energy and band edges", "of": {"face": "(1 1 0)", "termination": "O, with V at 0.91 Å beneath it as cut"}, "method": {"name": "r²SCAN+U (U = 1 eV on V) on a slab, with HSE06 for the band edges that are marked so", "program": "dft", "known_error": "Magnets with a gap are untested, and on ten faces of other crystals ionisation energies were on average 0.8 eV too low in r²SCAN and 0.4 eV off in HSE06, and up to 1.7 and 1.1 too low. No slab in those tests had a U."}, "notes": ["The slab was started in the crystal's magnetic order, and no other was tried at the face.", "The moments are sizes, for each element's outermost atoms, however deep those lie. Each is within a sphere whose radius is about 0.4 of its atom's shortest bond, so a change in that bond at the face changes the value by that alone.", "The cut breaks 9.6 V–O (1.77 Å) bonds per nm², for the two new faces together.", "The slab is bare and stoichiometric. A learned potential (PET-OMat) chose its cut and starting positions, from which r²SCAN+U relaxed it, with its middle held. A reconstruction may have been missed.", "The remaining notes are on the crystal's structure and ground state.", "r²SCAN+U can choose the wrong magnetic order, or give one to a crystal that really has none.", "A U can give moments to a compound with one d electron that really has none, as it does the metal SrVO₃, and VO₂, whose ions really pair."], "caution": "Some of these results are doubtful; see the notes after them.", "structure": {"cell": {"a": 9.791, "c": 3.011}, "sites": [["V", "8h", 0.1509, 0.3306, 0], ["O", "8h", 0.1591, 0.7923, 0], ["O", "8h", 0.1665, 0.5294, 0]], "relaxed_in": "r²SCAN+U (U = 1 eV on V)", "starting_structure": "a calculated one from the Alexandria database", "slab": {"atoms": 36, "thickness_A": 20.8, "surface_cell": {"a": 3.01, "b": 7.09, "gamma": 77.7}}}, "values": {"surface_energy_J_per_m2": 0.62, "ionisation_energy_eV": 6.23, "electron_affinity_eV": 5.44, "ionisation_energy_hse06_eV": 7.35, "electron_affinity_hse06_eV": 5.08, "gap_at_face_eV": 0.8, "tensile_surface_stress_averaged_over_directions_N_per_m": 1.4, "outer_atoms_move_out_from_slab_middle_A": {"O": 0.07}, "moment_within_spheres_of_topmost_atoms_μB": {"V": 0.78}, "their_moment_within_spheres_in_the_crystal_μB": {"V": 0.8}}, "ground_state": {"method": "r²SCAN+U", "program": "dft", "energy_above_hull_meV_per_atom": 60, "magnetic_order": "ferromagnetic"}, "notes_on_the_results": {"notes": ["In HSE06 the crystal and the slab may have their open shells in different states, so its band edges are less sure.", "In the slab's middle, the orbitals that have a U started from the crystal's own filling. Near its faces they went on from a thinner slab's, which had started from that too. The free atoms were slightly shaken. Some or all of the outer V ions ended in another filling than the crystal's. The outer ions' other fillings weren't searched, and one may lie lower.", "The remaining notes are on the crystal's structure and ground state.", "The crystal lies 60 meV per atom above another structure of this formula, one from our own calculations in space group P2_1/c.", "Another structure of this formula, a measured one (COD 3000344) in space group P2_1/c, lies 51 meV per atom below the crystal.", "The gap depends on the magnetic order: on the k-points of the final runs in r²SCAN+U, an order with opposed spins at +7.9 meV per V has a gap about 0.4 eV wider than the given order's."]}, "run_times": {"this_property": ["The learned potential PET-OMat, first guess at the structure, which DFT may not use (12 atoms): 9 s on 4 vCPUs (Intel Xeon).", "The learned potential PET-OMat, screening and relaxations of candidate slabs, 3 runs (at most 96 atoms): from 63 s (1 face) to 5.4 min (13 faces) on 16 vCPUs, summing to 9.2 min.", "r²SCAN+U relaxation in a fixed cell, 9 runs (spin-polarised): from 43 s (12 atoms, 210 k-points, 5 steps) to 9.2 min (72 atoms, 36 k-points, cell with vacuum, 6 steps) on 16 vCPUs (Intel Xeon), summing to 39 min.", "r²SCAN+U single point, 3 runs (12 atoms, spin-polarised): from 31 s (210 k-points) to 65 s (200 k-points) on 4 vCPUs (Intel Xeon), summing to 2.5 min.", "r²SCAN+U single point, 7 runs (spin-polarised): from 30 s (24 atoms, 18 k-points, cell with vacuum) to 12 min (72 atoms, 72 k-points, cell with vacuum) on 16 vCPUs, summing to 19 min.", "r²SCAN+U single point with band energies (36 atoms, 40 k-points, bands at 38 k-points, spin-polarised, cell with vacuum): 3.1 min on 16 vCPUs (Intel Xeon).", "r²SCAN+U single point with band energies, 2 runs (12 atoms, bands at 1 k-point, spin-polarised): 8 s (81 k-points) and 20 s (135 k-points) on 4 vCPUs (Intel Xeon).", "HSE06 single point with band energies (12 atoms, 81 k-points, bands at 3 k-points, spin-polarised): 55 s on 16 vCPUs (Intel Xeon).", "HSE06 single point (24 atoms, 18 k-points, spin-polarised, cell with vacuum): 17 min on 16 vCPUs (Intel Xeon).", "Together these used 24 vCPU-hours.", "These runs were for 3 cuts of its faces together."]}}